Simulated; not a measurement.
{"formula": "SrInIrO6", "space_group": "P-31c", "property": "band gap", "method": {"name": "HSE06, without phonons or spin–orbit coupling", "program": "The DFT code (and the DFT code for the ground state's spin–orbit coupling)", "known_error": "In our one test on a magnet of a 4d or 5d metal HSE06's gap was about 2 eV wider than the measured one, and in 44 magnetic insulators of 3d metals it missed by 0.7 eV on average."}, "notes": ["The least direct gap is taken within one spin.", "HSE06 with spin–orbit coupling isn't set up here for magnets.", "Spin–orbit coupling, which is left out, may change this gap.", "An atomic sphere holds only a third to three quarters of a 4d or 5d ion's spin.", "The remaining notes are on the crystal's structure and ground state.", "Without a U, r²SCAN can turn an insulating oxide or halide with moments into a metal.", "The magnetic orders were compared without spin–orbit coupling, which is strong on Ir, and can change which is lowest.", "r²SCAN can give a metal moments that are too large, or that the real one lacks, and can choose the wrong order."], "caution": "Some of these results are doubtful; see the notes after them.", "values": {"band_gap_eV": 0.63, "gap_type": "indirect", "valence_top_at": "M", "conduction_bottom_at": "Γ", "least_direct_gap_eV": 0.9, "least_direct_gap_at": "Γ", "band_gap_with_spin_orbit_eV": null, "sizes_of_the_largest_moments_within_atomic_spheres_μB": {"Ir": 0.76, "O": null}}, "structure": {"cell": {"a": 5.431, "c": 10.345}, "sites": [["Sr", "2b", 0, 0, 0], ["In", "2c", "1/3", "2/3", 0.25], ["Ir", "2d", "2/3", "1/3", 0.25], ["O", "12i", 0.0357, 0.3909, 0.6454]], "relaxed_in": "r²SCAN", "starting_structure": "a calculated one from the Alexandria database"}, "ground_state": {"method": "r²SCAN", "program": "The DFT code, and the DFT code for spin–orbit coupling, in r²SCAN's locally collinear form", "energy_above_hull_meV_per_atom": 111, "band_gap_eV": 0.0, "band_gap_with_spin_orbit_eV": 0.0, "magnetic_order": "ferromagnetic"}, "notes_on_the_results": {"notes": ["Both edges belong to the majority spin.", "HSE06 can hold up moments and open a false gap in a compound of a 4d or 5d metal that is really a metal, as many ruthenates and molybdates are.", "The structure was relaxed as a metal's, since r²SCAN leaves it no gap.", "The remaining notes are on the crystal's structure and ground state.", "With spin–orbit coupling, Ir's spin density can point many ways within each atom, and r²SCAN has no unique form for that. The run with it takes the locally collinear form, which follows the spin's direction at each point. The gap and Ir's spin can depend strongly on that choice, and on the code. The projected form, which is the DFT code's default and takes only the spin along one axis, tends to give narrower gaps, and the multicollinear form wider ones. None is known to be the most accurate."]}, "run_times": {"this_property": ["HSE06 single point with band energies, 2 runs (18 atoms, 75 k-points, spin-polarised): 27 min (bands at 6 k-points) and 29 min (bands at 12 k-points) on 16 vCPUs (AMD EPYC).", "HSE06 single point with band energies (18 atoms, 75 k-points, bands at 12 k-points, spin-polarised): 16 min on 32 vCPUs (AMD EPYC).", "PBEsol+U single point, 6 runs (18 atoms, 12 k-points, spin-polarised): 11 to 15 s each on 4 vCPUs (AMD EPYC), summing to 79 s.", "PBEsol+U search for the lowest filling of the orbitals (18 atoms, 12 k-points, spin-polarised, light settings): 99 s on 4 vCPUs (AMD EPYC).", "Together these used 23 vCPU-hours."]}}